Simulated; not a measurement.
{"formula": "Ge2ClF4", "space_group": "P1", "property": "band gap", "method": {"name": "HSE06, without phonons or spin–orbit coupling, but for the values that name the coupling", "program": "dft"}, "notes": ["Coordinates of k are in the reciprocal axes of the conventional cell."], "structure": {"cell": {"a": 6.626, "b": 6.546, "c": 7.071, "alpha": 73.55, "beta": 88.97, "gamma": 64.3}, "sites": [["Ge", "1a", 0, 0, 0], ["Ge", "1a", 0.1576, 0.9676, 0.5189], ["Ge", "1a", 0.4054, 0.2816, 0.6837], ["Ge", "1a", 0.7202, 0.6762, 0.4247], ["Cl", "1a", 0.6777, 0.3571, 0.9049], ["Cl", "1a", 0.7761, 0.7795, 0.0698], ["F", "1a", 0.0977, 0.274, 0.4738], ["F", "1a", 0.2128, 0.3, 0.8628], ["F", "1a", 0.2225, 0.6502, 0.5656], ["F", "1a", 0.3682, 0.8802, 0.7151], ["F", "1a", 0.3735, 0.9319, 0.3472], ["F", "1a", 0.6234, 0.4769, 0.3888], ["F", "1a", 0.95, 0.9895, 0.6929], ["F", "1a", 0.9539, 0.0382, 0.3205]], "relaxed_in": "r²SCAN", "starting_structure": "a calculated one from the Alexandria database"}, "values": {"band_gap_eV": 5.05, "gap_type": "indirect", "valence_top_at": "Γ", "conduction_bottom_at": "zone-boundary point k = (0, 0.5, 0.5)", "least_direct_gap_eV": 5.15, "least_direct_gap_at": "zone-boundary point k = (0, 0.5, 0.5)", "band_gap_with_spin_orbit_eV": 5.04}, "ground_state": {"method": "r²SCAN", "program": "dft", "energy_above_hull_meV_per_atom": 45, "band_gap_eV": 4.3, "magnetic_order": "none"}, "notes_on_the_results": {"notes": ["The gap with spin–orbit coupling is HSE06's, less the 0.01 eV that the coupling takes from the gap in r²SCAN on this structure."], "on_the_method": {"known_error": "In our tests on ten ionic halides to which it gave 4 to 6 eV, HSE06 was 1.1 to 2.6 eV narrower than the measured band gap."}}, "run_times": {"this_property": ["HSE06 single point with band energies (14 atoms, 3×3×3 k-mesh, bands at 8 k-points): 24 s on 16 vCPUs (Intel Xeon).", "r²SCAN+SOC single point with band energies (14 atoms, 48 k-points, with a search for the band edges over many further k-points): 82 s on 16 vCPUs (Intel Xeon).", "Together these used 28 vCPU-minutes.", "Of these, the runs added for a study of the band edges with spin–orbit coupling (methods run: r²SCAN+SOC) used 22 vCPU-minutes.", "A calculation may also rest on runs that weren't added for it."]}}